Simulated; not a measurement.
{"formula": "Ti6BiN", "space_group": "R-3m", "property": "relaxed structure and formation energy", "method": {"name": "r²SCAN", "program": "our DFT code", "known_error": "On compounds other than oxides and halides in our tests, it missed measured formation enthalpies by 0.06 eV per atom and volumes by 1.6% on average. Its competing phases and elements may have used any of our builds. Put on one zero, their energies agreed within 0.13 meV per atom in nine of ten, but about one magnetic run in fifty ended in another state."}, "notes": ["A learned potential took the relaxation's first steps, and DFT finished it. No distortion of lower symmetry was looked for, except any that an order of spins or orbitals brings, so the crystal may be unstable against one.", "The values with spin–orbit coupling rest on a further run, with no atom moved. All the others leave it out. In our tests on six compounds, our DFT code and VASP differed by 0.01 eV per atom on average in the coupling's effect on the formation energy.", "The hull is built from a list of measured and predicted phases of these elements, in the same method. Most of those were relaxed by a learned potential and then loosely by DFT, which in a few left the potential's cell as it was.", "In our tests the cohesive energies of 22 transition metals missed by 0.4 eV per atom on average, and a compound carries its elements' errors in proportion.", "Without spin–orbit coupling, which lowers free atoms of Tl, Pb, Bi and Po, the cohesive energy is too high.", "The states at the Fermi level are averaged over about 0.1 eV.", "The formation energy is relative to ω-Ti (lower in r²SCAN than its usual form), rhombohedral Bi and N₂ molecules.", "Our list of phases has no other structure of this formula, so none was compared."], "values": {"formation_energy_eV_per_atom": -0.567, "energy_above_hull_meV_per_atom": 74, "cohesive_energy_eV_per_atom": 4.96, "band_gap_eV": 0.0, "states_at_fermi_level_per_eV_per_atom": 0.68, "unenhanced_sommerfeld_coefficient_mJ_per_K2_per_mol_of_atoms": 1.61, "density_g_per_cm3": 6.45, "volume_Å3_per_atom": 16.41, "magnetic_order": "none", "formation_energy_with_spin_orbit_eV_per_atom": -0.552, "band_gap_with_spin_orbit_eV": 0.0, "states_at_fermi_level_with_spin_orbit_per_eV_per_atom": 0.69, "dimensions_of_bonding": 3, "is_polar": false, "nearest_neighbours_Å": {"Ti–N": 2.05, "Ti–Bi": 2.88}, "neighbours": {"Ti": "1 N at 2.05 Å, 11 Ti (7 at 2.74 to 3.06 and 4 at 3.43 Å) and 2 Bi at 2.88 and 3.03 Å", "Bi": "12 Ti (6 at 2.88 and 6 at 3.03 Å) [distorted icosahedron]", "N": "6 Ti at 2.05 Å [NTi₆ octahedron, angles 84 to 96°]"}, "lowest_mixture_of_other_formulas": [{"formula": "Ti3Bi", "space_group": "C2/m", "share_of_atoms": 0.5, "formation_energy_eV_per_atom": -0.189, "structure_is_from": "our own calculations"}, {"formula": "Ti2N", "space_group": "P4_2/mnm", "share_of_atoms": 0.375, "formation_energy_eV_per_atom": -1.458, "structure_is_from": "the Materials Project"}, {"formula": "Ti", "share_of_atoms": 0.125}], "energy_above_that_mixture_meV_per_atom": 74}, "structure": {"cell": {"a": 8.053, "c": 7.013}, "sites": [["Ti", "18h", 0.1269, 0.8731, 0.6489], ["Bi", "3a", 0, 0, 0], ["N", "3b", 0, 0, 0.5]], "relaxed_in": "r²SCAN", "before_relaxation": {"source": "a calculated one from the Alexandria database", "space_group": "R-3m", "cell": {"a": 8.09, "c": 7.058}, "sites": [["Ti", "18h", 0.1267, 0.8733, 0.6487], ["Bi", "3a", 0, 0, 0], ["N", "3b", 0, 0, 0.5]]}}, "notes_on_the_results": {"notes": ["No lower state came from starting with parallel or opposed spins."]}, "run_times": {"relaxation_and_ground_state": ["The learned potential PET-MAD, first guess at the structure, which DFT may not use (8 atoms): 10 s on 4 vCPUs (AMD EPYC).", "Our DFT code, r²SCAN single point, 8 runs (8 atoms): from 7 s (7×7×7 k-mesh, light settings) to 16 s (7×7×7 k-mesh, spin-polarised, light settings) on 4 vCPUs (AMD EPYC), summing to 94 s.", "Our DFT code, r²SCAN single point, 4 runs (spin-polarised, light settings): from 8 s (16 atoms, 175 k-points) to 12 s (8 atoms, 7×7×7 k-mesh) on 16 vCPUs (AMD EPYC), summing to 42 s.", "Our DFT code, r²SCAN relaxation (8 atoms, 7×7×7 k-mesh, 5 steps): 9 s on 16 vCPUs (AMD EPYC).", "Our DFT code, r²SCAN single point with band energies (8 atoms, 325 k-points, bands at 185 k-points): 10 s on 16 vCPUs (AMD EPYC).", "Our DFT code, r²SCAN single point with density of states (8 atoms, 175 k-points, 1,400-point k-mesh for the density of states): 15 s on 4 vCPUs (AMD EPYC).", "Our DFT code, r²SCAN+SOC single point with density of states (8 atoms, 175 k-points, 1,400-point k-mesh for the density of states): 29 s on 16 vCPUs (Intel Xeon).", "Together these used 32 vCPU-minutes."]}}